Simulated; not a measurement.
{"formula": "Gd4Co3Ga16", "space_group": "P4/mmm", "property": "magnetic moments under pressure", "method": {"name": "r²SCAN, from cells of slightly less and more volume with the shape and atoms relaxed, at 0 K", "program": "dft", "known_error": "In our tests of r²SCAN on three strongly magnetic metals, the net moment's fall with pressure was within 12% of the measured one in two of them, but three times too small in YFe₂, and in 29 crystals whose d ln m/d ln V was 1 or more, another meta-GGA found no magnetic order in half, and typically differed by a factor of two in the rest."}, "notes": ["The remaining notes are on the crystal's structure and ground state.", "r²SCAN can choose the wrong magnetic order in a metal."], "structure": {"cell": {"a": 5.999, "c": 11.057}, "sites": [["Gd", "4i", 0, 0.5, 0.1956], ["Co", "1a", 0, 0, 0], ["Co", "2e", 0, 0.5, 0.5], ["Ga", "2g", 0, 0, 0.2194], ["Ga", "2h", 0.5, 0.5, 0.1929], ["Ga", "4j", 0.281, 0.281, 0], ["Ga", "8r", 0.249, 0.249, 0.3858]], "relaxed_in": "r²SCAN", "starting_structure": "a calculated one from the Materials Project"}, "values": {"log_moment_slope_with_log_volume": 0.1, "hydrostatic_bulk_modulus_GPa": 94.4}, "ground_state": {"method": "r²SCAN", "program": "dft", "energy_above_hull_meV_per_atom": 0, "magnetic_order": "antiferromagnetic"}, "notes_on_the_results": {"notes": ["With 2% less and more volume (steps of 0.02 in ln V), and the shape and atoms relaxed, in the same magnetic order, the pressure changes by +1.98 and −1.80 GPa, which is a bulk modulus of 94.4 GPa. Each 1% of volume changes a by 0.32% and c by 0.35%.", "The integral of the spin density's size, which is 1.31 μB per atom, changes by −0.18% when squeezed and by +0.22% when stretched, so d ln m/d ln V is 0.10."]}, "run_times": {"this_property": ["r²SCAN relaxation in a fixed cell, 5 runs (23 atoms, 216 k-points, spin-polarised): from 59 s (2 steps) to 2.8 min (4 steps) on 16 vCPUs, summing to 8.0 min."]}}